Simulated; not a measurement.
{"formula": "Sr2GeSe3", "space_group": "C2/c", "property": "electric field gradients and quadrupole couplings", "method": {"name": "r²SCAN+rVV10", "program": "dft", "known_error": "In our tests on 74 crystals, 83 quadrupole couplings of various elements lay typically 10% from the measured ones, and within 25% four times in five, though small ones can be far off."}, "notes": ["The gradients are for atoms at rest. Vzz is the tensor's principal value of largest size. A coupling is the size of eQVzz/h, for the isotope's tabulated quadrupole moment Q (Stone, IAEA, INDC(NDS)-0833, 2021). A site's number counts its element's sites in the structure's order.", "The remaining notes are on the crystal's structure and ground state.", "The gap in r²SCAN+rVV10 is typically 20 to 30% too narrow, by our tests."], "caution": "Some of these results are doubtful; see the notes after them.", "structure": {"cell": {"a": 13.571, "b": 6.158, "c": 8.595, "beta": 108.47}, "sites": [["Sr", "8f", 0.1687, 0.0014, 0.0843], ["Ge", "4e", 0, 0.4674, 0.25], ["Se", "4e", 0, 0.0554, 0.25], ["Se", "8f", 0.1567, 0.499, 0.5785]], "relaxed_in": "r²SCAN+rVV10", "starting_structure": "a calculated one from the Alexandria database"}, "values": {"sites": {"Sr": {"Vzz_1e21_V_per_m2": -1.3, "asymmetry": 0.8, "isotope": "87Sr", "quadrupole_coupling_size_MHz": 9.61, "highest_NQR_line_MHz": 1.52}, "Ge": {"Vzz_1e21_V_per_m2": -10.0, "asymmetry": 0.04, "Vzz_axis": "along b (towards a neighbouring Se)", "isotope": "73Ge", "quadrupole_coupling_size_MHz": 47.6, "highest_NQR_line_MHz": 7.92}, "Se1": {"Vzz_1e21_V_per_m2": 21.4, "asymmetry": 0.07}, "Se2": {"Vzz_1e21_V_per_m2": -9.65, "asymmetry": 0.19}}}, "ground_state": {"method": "r²SCAN+rVV10", "program": "dft", "energy_above_hull_meV_per_atom": 90, "magnetic_order": "none"}, "notes_on_the_results": {"notes": ["By Löwdin's projections, Ge's p orbital along the axis of Vzz holds 0.66 electrons, and the two across it 0.56 each on average. These counts move charge from anions to cations, so they compare only between sites with like neighbours, and to about 0.03 electron. In our tests an imbalance of under 0.2 electron followed the gradient poorly.", "Where the asymmetry is near 1, Vzz's sign and axis say little."]}, "run_times": {"this_property": ["r²SCAN+rVV10 single point with electric field gradients (12 atoms, 120 k-points): 10 s on 16 vCPUs (AMD EPYC).", "r²SCAN+rVV10 single point (12 atoms, 120 k-points): 15 s on 16 vCPUs (AMD EPYC).", "Together these used 6.7 vCPU-minutes."]}}